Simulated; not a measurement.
{"formula": "Co2GaGe", "space_group": "P4/mmm", "property": "magnetocrystalline anisotropy and orbital moments", "method": {"name": "r²SCAN with spin–orbit coupling, in the projected form, by second variation, summed by tetrahedra", "program": "dft", "known_error": "On 20 ferromagnetic metals in our tests, given their measured structures and orders, it had the measured easy direction for 16 and the anisotropy constant within a factor of two for 10, but another order can reverse its sign. r²SCAN has no unique form for spins that can tilt. On 60 random magnets with small cells, in the DFT code but with smearing, older PAW data and coarser k-meshes, the spin–orbit part in its multicollinear form, which we trust less, differed from the projected form's by a median of 21%, and had the other sign for 6. In the projected form, second variation came within 10% of self-consistent runs for 56 of the 58 of those that had both."}, "notes": ["The anisotropy is for 0 K, and includes the dipolar energy. We haven't tested the orbital moments against measurements.", "The remaining notes are on the crystal's structure and ground state.", "r²SCAN puts the magnetic metals Cr, Fe and Co too low in energy beside many of their compounds, so one that has been made can seem unstable, most of all where that element is among its competing phases.", "r²SCAN can give a metal moments that are too large, or that the real one lacks, and can choose the wrong order."], "values": {"anisotropy_constant_MJ_per_m3": -0.15, "anisotropy_energy_meV_per_magnetic_atom": -0.023, "easy_plane_at_right_angles_to": "c", "direction_is_clear_of_the_k_point_error": true, "field_that_turns_it_out_of_the_plane_T": 1.1, "spin_magnetisation_T": 0.36, "orbital_moments_μB": {"spins along c": {"Co": 0.026, "Ge": -0.003}, "spins along a": {"Co": 0.026, "Ge": -0.002}}}, "structure": {"cell": {"a": 2.869, "c": 5.744}, "sites": [["Co", "2g", 0, 0, 0.259], ["Ga", "1c", 0.5, 0.5, 0], ["Ge", "1d", 0.5, 0.5, 0.5]], "relaxed_in": "r²SCAN", "starting_structure": "a calculated one from the Alexandria database"}, "ground_state": {"method": "r²SCAN", "program": "dft", "energy_above_hull_meV_per_atom": 90, "magnetic_order": "ferromagnetic"}, "notes_on_the_results": {"notes": ["Spin–orbit coupling is added to the collinear state by second variation. In r²SCAN the spin moments within atomic spheres are Co 0.85 μB.", "The spins lie in the plane at right angles to c. Along c they cost 0.0227 meV per magnetic atom more, so K = −0.154 MJ/m³, to within about 0.025 from the k-points and how they are summed.", "In meV per magnetic atom, the energy along a less that along c is made of −0.0219 from spin–orbit coupling in second variation with smearing, −0.0008 from removing the smearing and +0.0000 from the dipolar fields between the atoms (without a sample's shape). Half the change in each element's spin–orbit energy is Co −0.0207, Ga −0.0017, Ge +0.0015. That splits what two elements cause together equally between them, and would add up to the first part if second order were exact.", "Orbital moments are means over a site's atoms, projected on orthogonalised (Löwdin) atomic orbitals, in second variation, and positive where parallel to the atom's spin.", "As a magnet it has no easy axis, and so no magnetic hardness.", "The dipolar part is summed over the spin density of the run without spin–orbit coupling. It leaves out each atom's field on itself, taking an atom to be all the points that lie nearest to it.", "In its projected form, r²SCAN sees the spin density only along the direction that is being tested, so a tilt of the spins away from that direction has no exchange field.", "The finest k-mesh has 9,464 points. The directions' energies are summed on it by tetrahedra, which have no smearing but converge more slowly with the k-mesh. The density, the spin and orbital moments and the elements' shares have a Gaussian smearing of 0.1 eV. The PAW data and the cutoff, of 561 eV, are the defaults of the DFT code."]}, "run_times": {"this_property": ["r²SCAN single point (4 atoms, 1,183 k-points, spin-polarised): 13 s on 4 vCPUs (Intel Xeon).", "NumPy and SciPy, dipolar sum over the spin density: 2 s on 4 vCPUs (Intel Xeon).", "r²SCAN single point with force-theorem magnetic anisotropy, continued from the converged state (4 atoms, 1,183 k-points, 9,464-point k-mesh for the non-self-consistent bands, spin-polarised): 2.2 min on 4 vCPUs (Intel Xeon).", "Together these used 9.7 vCPU-minutes."]}}